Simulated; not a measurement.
{"formula": "Cs2Te5", "space_group": "Cmcm", "property": "Seebeck coefficient against doping and temperature", "of": {"carriers": "electrons"}, "method": {"name": "Boltzmann equation at a constant relaxation time, on r²SCAN's bands with spin–orbit coupling and without rVV10", "program": "The DFT code and BoltzTraP2 26.3.1", "known_error": "In our tests on 18 doped crystals with gaps under 1 eV in r²SCAN, it missed 76 measured coefficients by 24 μV/K in the median, and nine in ten by under 100. Our checks add no k-points between the lines that a note describes, so a value can occasionally be off by several times what they show, above all where many bands cross near an edge, as in a supercell."}, "notes": ["Each mass is that of one parabolic band with as many electrons and the same conductivity or Seebeck coefficient. Those are of the electrons alone, and count the undoped crystal's own among them.", "While one sign of carrier conducts, the coefficient depends on how the relaxation time changes with energy, and not on its length. The second set of values has scattering in proportion to the density of states, which in doped crystals missed measurements by more, nearly always falling short, and sometimes had the wrong sign.", "Doping only moves the Fermi level in the static crystal's bands, which is crude at 10²¹ per cm³. Phonon drag and polarons are left out, and whether the crystal can be so doped or so heated isn't calculated.", "The remaining notes are on the crystal's structure and ground state.", "Without spin–orbit coupling, a narrow gap in r²SCAN+rVV10 of a compound of Sb, Te, Hg or Tl can be too wide as well as too narrow."], "caution": "Some of these results are doubtful; see the notes after them.", "values": {"net_doping_per_cm3": [1e+18, 1e+19, 1e+20, 1e+21], "seebeck_coefficient_microvolt_per_K": {"300 K": [-466, -270, -102, -40], "600 K": [-473, -369, -191, -71], "900 K": [-216, -362, -248, -91]}, "seebeck_coefficient_with_scattering_by_density_of_states_microvolt_per_K": {"300 K": [-436, -239, -60, -16], "600 K": [-367, -305, -119, -37], "900 K": [-93, -262, -168, -51]}, "seebeck_coefficient_by_axis_microvolt_per_K": {"a": {"300 K": [-508, -310, -125, -22], "600 K": [19, -373, -192, -41], "900 K": [277, -21, -224, -65]}, "b": {"300 K": [-465, -269, -103, -41], "600 K": [-536, -374, -196, -73], "900 K": [-373, -406, -254, -94]}, "c": {"300 K": [-461, -264, -87, -25], "600 K": [-372, -337, -151, -43], "900 K": [4, -249, -198, -64]}}, "conductivity_over_relaxation_time_1e18_per_ohm_m_s": {"300 K": [0.079, 0.79, 7.5, 62], "600 K": [0.09, 0.74, 7.2, 60], "900 K": [0.45, 0.84, 6.7, 56]}, "conductivity_over_relaxation_time_by_axis_1e18_per_ohm_m_s": {"a": {"300 K": [0.0076, 0.079, 1.0, 5.9], "600 K": [0.02, 0.095, 0.99, 6.0], "900 K": [0.22, 0.17, 0.88, 5.6]}, "b": {"300 K": [0.2, 2.0, 19, 170], "600 K": [0.21, 1.9, 18, 160], "900 K": [0.95, 2.1, 17, 150]}, "c": {"300 K": [0.033, 0.32, 2.9, 9.4], "600 K": [0.035, 0.27, 2.4, 9.6], "900 K": [0.19, 0.27, 1.9, 9.2]}}, "undoped_seebeck_coefficient_microvolt_per_K": {"300 K": -199, "600 K": -159, "900 K": -176}, "undoped_seebeck_coefficient_with_scattering_by_density_of_states_microvolt_per_K": {"300 K": 125, "600 K": 13, "900 K": -55}, "undoped_seebeck_coefficient_by_axis_microvolt_per_K": {"a": {"300 K": 847, "600 K": 449, "900 K": 299}, "b": {"300 K": -774, "600 K": -462, "900 K": -353}, "c": {"300 K": 107, "600 K": 71, "900 K": 49}}, "undoped_conductivity_over_relaxation_time_1e18_per_ohm_m_s": {"300 K": 0.00014, "600 K": 0.046, "900 K": 0.43}, "undoped_conductivity_over_relaxation_time_by_axis_1e18_per_ohm_m_s": {"a": {"300 K": 0.00011, "600 K": 0.032, "900 K": 0.24}, "b": {"300 K": 0.00024, "600 K": 0.082, "900 K": 0.88}, "c": {"300 K": 7.8e-05, "600 K": 0.023, "900 K": 0.19}}, "undoped_carriers_of_each_sign_per_cm3": {"300 K": 1000000000000000.0, "600 K": 3.7e+17, "900 K": 4.2e+18}, "fermi_level_above_the_conduction_band_bottom_eV": {"300 K": [-0.08, -0.02, 0.08, 0.32], "600 K": [-0.21, -0.09, 0.05, 0.31], "900 K": [-0.25, -0.18, 0.0, 0.29]}, "conductivity_mass_in_electron_masses": {"300 K": [0.36, 0.36, 0.37, 0.46], "600 K": [0.38, 0.38, 0.39, 0.47], "900 K": [0.41, 0.41, 0.42, 0.5]}, "seebeck_mass_in_electron_masses": {"300 K": [0.81, 0.8, 0.79, 1.3], "600 K": [0.88, 0.89, 0.96, 1.2], "900 K": [1.0, 1.0, 1.0, 1.1]}, "highest_power_factor_over_relaxation_time_1e10_W_per_m_K2_s": {"300 K": 12, "600 K": 36, "900 K": 58}, "doping_at_that_power_factor_per_cm3": {"300 K": 5e+20, "600 K": 5e+20, "900 K": 5e+20}, "seebeck_coefficient_at_that_power_factor_microvolt_per_K": {"300 K": -61, "600 K": -105, "900 K": -142}, "with_a_coefficient_of_at_least_100_microvolt_per_K": {"highest_power_factor_over_relaxation_time_1e10_W_per_m_K2_s": {"300 K": 8.0}, "doping_at_that_power_factor_per_cm3": {"300 K": 5e+19}, "seebeck_coefficient_at_that_power_factor_microvolt_per_K": {"300 K": -138}}, "gap_of_these_bands_eV": 0.5}, "structure": {"cell": {"a": 9.37, "b": 12.266, "c": 10.166}, "sites": [["Cs", "4c", 0, 0.0689, 0.25], ["Cs", "4c", 0, 0.711, 0.25], ["Te", "4c", 0, 0.3881, 0.25], ["Te", "16h", 0.2317, 0.3915, 0.0386]], "relaxed_in": "r²SCAN+rVV10", "starting_structure": "a calculated one from the Materials Project"}, "ground_state": {"method": "r²SCAN+rVV10", "program": "dft", "energy_above_hull_meV_per_atom": 0, "magnetic_order": "none"}, "notes_on_the_results": {"notes": ["The undoped crystal's own electrons and holes change the coefficient by 10 μV/K or more up to 10¹⁸ per cm³ at 600 K and up to 10¹⁹ at 900 K, and the second set's often at heavier doping and lower temperature too. Those values hang on the gap, and on giving electrons and holes the same relaxation time. r²SCAN usually makes a gap too narrow. HSE06 gives these bands a gap of 0.83 eV.", "The bands have a gap of 0.50 eV, against a gap of 0.56 eV without spin–orbit coupling.", "Within 0.3 eV of their bottom, the conduction bands have minima at Γ (one valley) and at the zone-boundary point k = (0, 1, 0) (one valley, 0.14 eV higher). Here k is in the reciprocal axes of the conventional cell. Valleys with a barrier of under 15 meV between them count as one. Where two bands cross, the interpolation can make the crossing look like a valley.", "The sums count the calculated bands' states within 1.2 eV of the band edges, with BoltzTraP2's limit on the Fermi function's argument (fd._FD_XMAX) set to 60. For the second set, our script finds the mean squared velocity at each energy in bins of 0.005 meV, on up to eight randomly shifted k-meshes.", "BoltzTraP2 interpolated the bands from 612 k-points that symmetry leaves distinct, and misses further points near the edges by about 1 meV. The crystal's lattice planes lie up to 10.2 Å apart, so each k-point near a band edge was put on a line of 16 across the zone, at right angles to those planes. As a check, the sums were repeated with lines of half as many, and with a Fourier series that is smoother from one line to the next, each time with other random shifts. That changes the given tables of Seebeck coefficients and conductivities by 2% or less, with a coefficient's size taken as at least 86 μV/K and at most 500.", "The undoped values hang on the gap, and the coefficient above all on the assumption that electrons and holes have the same relaxation time. At 300 and 600 K the two sets disagree even in its sign, so the bands alone don't settle it. At 300 K they hold only for a perfect crystal, since a real one's defects can outnumber so few carriers.", "The values without an axis are for grains of all orientations side by side. It can conduct under 5% as well along a as it does at best, so the coefficient there is of little use, and a few carriers of the other sign can set it.", "The highest power factor is sought among the dopings of 10¹⁷ to 10²¹ per cm³ that give the coefficient the carriers' own sign, and leave the Fermi level within 0.5 eV of the gap. At 300 K its coefficient is under 100 μV/K in size, so the carriers' own conduction of heat would leave a poor thermoelectric."]}, "run_times": {"this_property": ["r²SCAN single point, 2 runs (14 atoms): 13 s (16 k-points) and 17 s (60 k-points) on 4 vCPUs (AMD EPYC).", "r²SCAN single point with band energies (14 atoms, 48 k-points, bands at 53 k-points): 16 s on 16 vCPUs (AMD EPYC).", "r²SCAN single point with band energies (14 atoms, 48 k-points, bands at 4 k-points): 20 s on 4 vCPUs (AMD EPYC).", "r²SCAN+SOC single point with band energies, 3 runs (14 atoms, 36 k-points): from 28 s (bands at 18 k-points) to 2.4 min (bands at 173 k-points) on 16 vCPUs (Intel Xeon), summing to 4.3 min.", "r²SCAN+SOC single point with band energies, 2 runs (14 atoms, 36 k-points): 2.9 min (bands at 188 k-points) and 5.3 min (bands at 187 k-points) on 16 vCPUs (Intel Xeon).", "BoltzTraP2, band interpolation and Boltzmann transport, 3 runs (14 atoms, 10 bands): from 5 s (315 irreducible k-points) to 8 s (612 irreducible k-points) on 4 vCPUs (AMD EPYC), summing to 20 s.", "BoltzTraP2, band interpolation and search for valleys (14 atoms, 10 bands, 243 irreducible k-points): 2 s on 4 vCPUs (AMD EPYC).", "Together these used 3.5 vCPU-hours."]}}